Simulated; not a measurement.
{"fragment": "Co(iPr-amd)2", "formula": "CoC16H34N4", "covered_by": "H*, 16 in the cell, or 10.2 a nm²", "abbreviations": {"iPr-amd": "N,N'-diisopropylacetamidinate, C8H17N2"}, "face": "CoSi(100)", "about": "Part of a network of reactions for the thermal atomic layer deposition of CoSi on itself. The slab was cut from the crystal at rev-vdW-DF2's lattice (a = 4.419 Å), and is 7.5 Å thick, with its lowest 50% of atoms held and Co and Si outermost. In rev-vdW-DF2 it had the lowest surface energy, by only 1 to 3%, of 29 endings of 6 low-index faces that aren't polar, each in its smallest cell, at chemical potentials midway between those of the film's equilibria with its two neighbouring solids. In rev-vdW-DF2's tests of this slab with Cl, CO and an adatom, a finer k-mesh than the energies' moved an energy of adsorption by up to 0.008 eV (0.5%), a wider cell (where the site was the same) by 0.005 eV (0.3%), and more held layers by 0.01 eV (0.7%), where the percentages are of those energies' mean size. The clean slab has no moment in rev-vdW-DF2, but r²SCAN+rVV10 has a magnetic state that is 20 meV an atom lower, which isn't used.", "method": "Plane-wave PAW DFT in our DFT code. rev-vdW-DF2 made the structures and vibrations, from starts that learned potentials proposed, and r²SCAN+rVV10, optB88-vdW and RPBE are single points on those structures. optB88-vdW is close kin to rev-vdW-DF2, so their agreement shows little. RPBE has no dispersion, so it binds large fragments too weakly, to the slab and to each other. A star marks what is adsorbed. Energies are electronic, with no zero-point energy unless they say so. PET-MAD ran with D3 dispersion. The slab is Co64Si64, with its lowest 64 atoms held, in a cell of 1.56 nm² by 27.5 Å, with a dipole correction. Its k-mesh is 2×2 shifted for structures and 2×2 shifted for energies, which are extrapolated from a Gaussian smearing of 0.2 eV. Each energy had a search for lower electronic states. rev-vdW-DF2's also tested for a magnet, and the other methods have spin only where it found one. In a bond or a structure the slab's atoms are marked (s) and the layer's (l), and z is from the slab's highest atom under the layer alone. Atoms count as bonded within 1.22 times the sum of their covalent radii plus 0.1 Å, and hollows of different stacking aren't told apart. Wavenumbers are with the slab held still, so by the reduced mass the stretch of a bond to one of its atoms is too low, by up to about half where that atom is much the lighter. The layer is held still too, so the stretch of a heavy atom's bond to one of its light atoms can be several times too low. The layer's copies are spectators, and whatever the equation names is added to them. Every structure has that same count, which stay whole on the slab but are arranged anew, and its energy is taken against the layer alone, as its own search arranged it, which needn't be the lowest way. What is added can squeeze the spectators into the rest of a small cell, which can cost more than on a wide face at this coverage. Only a metal atom that is added, bare or in a complex, may bond to spectators, and not if one of its ligands is their like. Any other bond to one counts as another species, and so as another step. Whether such a layer would form, or last at a process's temperature, isn't tested here.", "the_layer_alone_in_rev-vdW-DF2": {"copies_by_their_bonds": {"H to 1 Co": 8, "H to 1 Co and 1 Si": 8}}, "known_errors": ["Against 9 binding energies of H, O and small molecules on Ru, Rh and Ir, derived from measurements, the mean absolute error was 0.33 eV (29% of the mean size) in rev-vdW-DF2, 0.49 (43%) in r²SCAN+rVV10, 0.33 (29%) in optB88-vdW and 0.29 (25%) in RPBE. In rev-vdW-DF2, all of them were too strong. RPBE's error is mostly that of NH₃ and two alkanes, which it binds too weakly or not at all. In rev-vdW-DF2, 7 differences between them of over 0.2 eV (0.61 on average) were 25% off, and 100% had the right sign. So rev-vdW-DF2 missed our pass mark (0.2 eV and 25%, with differences under 50% off and 85% right in sign). Trends between faces are barely tested. No measured case had a halogen, a precursor or a large ligand, or was on Mo or a compound.", "In all 26 whole reactions that were checked against tabulated enthalpies (of metal halides, carbonyls and RuO₄), all four methods put the way from the gaseous precursor to the film too far uphill, by a mean 1.6 to 1.9 eV a molecule (47% to 57% of the mean size). Their spread doesn't show this error, and how it's shared among the steps is unknown.", "That check is of clean faces. Among spectators only two values were checked, water's binding among O on Ru and CO's barrier to burning among O on Rh (with 0.44 of a layer, against the measured 0.5), and the mean absolute error was 0.18 eV (20% of the mean size) in rev-vdW-DF2, 0.33 (37%) in r²SCAN+rVV10, 0.18 (21%) in optB88-vdW and 0.27 (30%) in RPBE. These are too few for a pass.", "A lower arrangement may exist. A fragment that is no step's reactant has seldom had such a start.", "Of 161 random states and tops on covered faces, a search twice as long from another seed found one lower by over 0.1 eV for 29 (18%), by 1.12 eV at most, and only a higher one for 25. It found one for 1 of the 2 that had none.", "In 14 random cases with no spin in the narrower cells, VASP's r²SCAN+rVV10 gave the saddles' heights over their two ends within 0.008 eV of this program's on average (1.0% of their mean size), and 0.04 eV at worst."], "search": "The learned potential PET-MAD relaxed 56 starts, and then 40 changes to the lowest. The starts brought the free molecule down onto the layer or into a hole in it, or took its poses from the clean face, so a lower form may lie behind a barrier. One more had DFT's state on the clean face, held while the spectators settled. Some were set aside, as two spectators came within bonding distance (5 starts). Another learned potential relaxed the lowest again. DFT relaxed 6 of the proposed structures.", "reaction": "Co(iPr-amd)2(g) → Co(iPr-amd)2*", "its_energy_eV": {"covered": {"rev-vdW-DF2": -2.39, "r²SCAN+rVV10": -1.81, "optB88-vdW": -2.38, "RPBE": 2.2, "range": "4.59 eV, 209% of their mean size (0.58 eV without RPBE)", "signs": "differ, but only by RPBE's"}, "clean": {"rev-vdW-DF2": -4.35, "r²SCAN+rVV10": -3.99, "optB88-vdW": -4.43, "RPBE": -0.25}}, "rise_from_the_clean_face_eV": {"rev-vdW-DF2": 1.97, "r²SCAN+rVV10": 2.17, "optB88-vdW": 2.04, "RPBE": 2.45, "range": "0.48 eV, 22% of their mean size (0.20 eV without RPBE)", "signs": "agree"}, "entrance": "PET-MAD pressed the molecule through the layer onto the slab and lifted it off in several ways, and DFT relaxed only the highest point of the lowest one or two, with the height of its centre held and springs that keep its bonds from stretching far, which can raise it. A point whose layer then moved by over 0.8 Å is passed over, so the easiest way in may be lower. It lay 3.2 Å from the slab, and at -1.06 eV against the free molecule in rev-vdW-DF2. So no clear barrier over the gas was seen, but the potential may hide one further in. The layer moved by up to 0.5 Å in that relaxation, so a point further in may lie higher.", "in_rev-vdW-DF2": {"bonded": "Co to 3 Co and 2 Si; N to 1 Si (×2); N to 1 Co (×2)", "bonded_on_the_clean_face": "Co to 3 Co and 2 Si; N to 1 Si (×2); N to 1 Co (×2)", "bonds_to_the_slab_Å": {"Co1–Si(s)": [2.24, 2.32], "Co1–Co(s)": [2.5, 2.58, 2.77], "N7–Si(s)": [1.88], "N18–Co(s)": [2.03], "N34–Si(s)": [1.97], "N45–Co(s)": [2.0]}, "own_bonds_Å": {"C2–C6": 1.51, "C6–N7": 1.33, "N7–C8": 1.49, "C8–C10": 1.54, "C8–C14": 1.53, "Co1–N18": 2.11, "C6–N18": 1.38, "N18–C19": 1.51, "C19–C21": 1.51, "C19–C25": 1.53, "C29–C33": 1.51, "Co1–N34": 2.1, "C33–N34": 1.39, "N34–C35": 1.5, "C35–C37": 1.52, "C35–C41": 1.53, "C33–N45": 1.32, "N45–C46": 1.49, "C46–C48": 1.54, "C46–C52": 1.54}, "bader_charge_e": -1.15, "bader_charges_e": {"Co1": 0.2, "C2": 0.02, "C6": 0.94, "N7": -1.37, "C8": 0.31, "C10": 0.01, "C14": 0.02, "N18": -1.04, "C19": 0.31, "C21": 0.01, "C25": 0.02, "C29": 0.02, "C33": 0.94, "N34": -1.28, "C35": 0.29, "C37": 0.02, "C41": 0.01, "N45": -1.09, "C46": 0.31, "C48": 0.01, "C52": 0.01}, "work_function_eV": {"the_layer_alone": 4.95, "with_it": 3.29}, "moment_of_the_cell_μB": 1.41, "to_the_nearest_spectators_Å": ["H26–H(l) 2.15", "H9–H(l) 2.22", "H54–H(l) 2.23"], "structure_Å": "Co1 0.00 0.00 1.21; C2 -1.34 -2.07 4.21; H3 -0.71 -1.24 4.56; H4 -2.30 -2.01 4.73; H5 -0.85 -3.00 4.50; C6 -1.49 -2.00 2.70; N7 -1.35 -3.10 1.98; C8 -1.31 -4.46 2.57; H9 -1.32 -5.12 1.69; C10 -0.04 -4.84 3.36; H11 -0.19 -4.82 4.45; H12 0.81 -4.19 3.10; H13 0.25 -5.86 3.09; C14 -2.59 -4.80 3.33; H15 -2.63 -5.89 3.49; H16 -3.48 -4.51 2.75; H17 -2.64 -4.32 4.32; N18 -1.75 -0.79 2.09; C19 -2.44 0.15 3.04; H20 -1.91 0.10 4.01; C21 -2.33 1.60 2.62; H22 -1.29 1.85 2.39; H23 -2.94 1.84 1.74; H24 -2.67 2.25 3.44; C25 -3.89 -0.28 3.29; H26 -4.47 -0.30 2.35; H27 -3.96 -1.29 3.72; H28 -4.38 0.42 3.98; C29 1.92 1.49 4.23; H30 2.95 1.79 4.48; H31 1.75 0.50 4.68; H32 1.25 2.20 4.71; C33 1.71 1.45 2.74; N34 1.90 0.24 2.09; C35 2.74 -0.85 2.70; H36 2.96 -1.48 1.82; C37 2.04 -1.78 3.68; H38 1.08 -2.09 3.26; H39 2.66 -2.69 3.80; H40 1.88 -1.36 4.68; C41 4.11 -0.37 3.19; H42 4.51 0.44 2.54; H43 4.82 -1.21 3.13; H44 4.10 -0.01 4.23; N45 1.34 2.51 2.05; C46 1.19 3.84 2.71; H47 1.11 4.53 1.85; C48 -0.13 3.98 3.48; H49 -0.33 3.14 4.16; H50 -0.98 4.08 2.80; H51 -0.09 4.89 4.10; C52 2.41 4.32 3.52; H53 2.37 4.04 4.58; H54 3.35 3.94 3.09; H55 2.45 5.42 3.47; Co(s) 0.41 -1.38 -0.92; Si(s) -0.63 0.85 -0.76; Si(s) 2.04 0.22 0.12; Co(s) -2.11 -0.75 0.10; Co(s) 0.93 2.36 0.10; Si(s) -1.09 -2.91 0.13; H(l) -5.14 1.27 1.05; H(l) -2.47 -6.99 1.39; H(l) 3.46 4.54 0.94"}, "notes": ["Each method takes the free molecule at its own lowest spin, with 1 unpaired electron in rev-vdW-DF2, but 3 in r²SCAN+rVV10 and 3 in RPBE. On the surface they all began from rev-vdW-DF2's spin, so one that favours another may bind it too weakly, by up to several tenths of an eV."], "doubts": ["Some of these results are doubtful; see the notes after them."], "notes_on_the_results": {"doubts": ["Co(iPr-amd)2* has a moment, but r²SCAN+rVV10 would make the whole slab a magnet. So that method ran without spin, and its energy includes rev-vdW-DF2's change with spin, of -0.07 eV.", "Co(iPr-amd)2* on the clean face has a moment, but r²SCAN+rVV10 would make the whole slab a magnet. So that method ran without spin, and its energy includes rev-vdW-DF2's change with spin, of -0.08 eV."]}, "run_times": ["a search for a fragment's layers with the learned potential PET-MAD (165 atoms): 6,448 s on 16 vCPUs (Intel Xeon).", "anneals by molecular dynamics, and relaxations with a learned potential, and not DFT (144 atoms): 47 s on one shared H100.", "relaxations with a learned potential, and not DFT, 2 runs (144 to 199 atoms): 1 to 4 s each on one shared H100.", "rev-vdW-DF2 relaxation of a slab in our DFT code, 10 runs (144 to 199 atoms): 123 to 3,156 s each on 16 vCPUs (AMD EPYC, Intel Xeon).", "rev-vdW-DF2 single point on a slab in our DFT code, with a search for lower electronic states, 9 runs (144 to 199 atoms): 45 to 3,777 s each on 16 vCPUs (AMD EPYC, Intel Xeon).", "a search for a fragment's poses with the learned potential PET-MAD (183 atoms): 3,096 s on 16 vCPUs (AMD EPYC).", "a search for a fragment's poses among spectators with the learned potential PET-MAD (199 atoms): 2,786 s on 16 vCPUs (AMD EPYC).", "a search for spectators' places around a held fragment with the learned potential PET-MAD (199 atoms): 370 s on 16 vCPUs (AMD EPYC).", "r²SCAN+rVV10 single point on a slab in our DFT code, with a search for lower electronic states, 4 runs (144 to 199 atoms): 218 to 593 s each on 16 vCPUs (AMD EPYC, Intel Xeon).", "optB88-vdW single point on a slab in our DFT code, with a search for lower electronic states, 4 runs (144 to 199 atoms): 55 to 1,671 s each on 16 vCPUs (AMD EPYC, Intel Xeon).", "RPBE single point on a slab in our DFT code, with a search for lower electronic states, 4 runs (144 to 199 atoms): 41 to 1,160 s each on 16 vCPUs (AMD EPYC, Intel Xeon).", "rev-vdW-DF2 force constants of an adsorbate by finite differences in our DFT code, 10 runs (199 atoms): 1,507 to 4,330 s each on 16 vCPUs (AMD EPYC, Intel Xeon).", "rev-vdW-DF2 relaxation with a molecule's height held in our DFT code, with the learned potential PET-MAD choosing the steps, 2 runs (199 atoms): 1,434 to 4,201 s each on 16 vCPUs (Intel Xeon)."]}